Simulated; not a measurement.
{"formula": "BaBiIO6", "space_group": "P312", "property": "spin–orbit splittings at the band edges", "method": {"name": "r²SCAN with spin–orbit coupling", "program": "dft", "known_error": "In our tests on 11 semiconductors with no atom heavier than tellurium, r²SCAN's split-off energies were typically 5% under the measured ones (in Carrier and Wei, arXiv:cond-mat/0403409), while its gaps are usually too narrow, and its spin splittings have had only one test against measurement (Sakano et al., arXiv:1205.3005)."}, "notes": ["The bands, and so the gap, were made self-consistent with spin–orbit coupling, with no atom moved.", "Coordinates of k are in the reciprocal axes of the conventional cell.", "The remaining notes are on the crystal's structure and ground state.", "With spin–orbit coupling a gap in r²SCAN is usually too narrow, so it needn't be nearer the real one than the gap without."], "structure": {"cell": {"a": 5.776, "c": 5.441}, "sites": [["Ba", "1a", 0, 0, 0], ["Bi", "1d", "1/3", "2/3", 0.5], ["I", "1f", "2/3", "1/3", 0.5], ["O", "6l", 0.4042, 0.0593, 0.6995]], "relaxed_in": "r²SCAN", "starting_structure": "a calculated one from the Alexandria database"}, "values": {"r²SCAN_gap_without_the_coupling_eV": 3.19, "r²SCAN_gap_with_the_coupling_eV": 2.95, "valence_top_at": "near k = (0.33, 0.33, 0.35)", "conduction_bottom_at": "near k = (0.33, 0.33, 0.35)", "valence_spin_splitting_meV": 5, "conduction_spin_splitting_meV": 220}, "ground_state": {"method": "r²SCAN", "program": "dft", "energy_above_hull_meV_per_atom": 32, "magnetic_order": "none"}, "notes_on_the_results": {"notes": ["Without the coupling, neither edge is a threefold level that lies clear of the other bands, so no split-off energy is given.", "Spins at the valence edge: the band's two branches lie 5.4 meV apart. The edge is a valley away from the k-points at which time reversal makes them meet, so it has no linear coefficient.", "Spins at the conduction edge: the band's two branches lie 222 meV apart, with their spins along [0 0 1]. The edge is a valley away from the k-points at which time reversal makes them meet, so it has no linear coefficient. Of such points the band comes nearest to the edge at A, 18 meV higher, near which its branches part by 2αk, with α of 0.12 eV Å across [0 0 1] and next to nothing along it.", "The remaining notes are on the crystal's structure and ground state.", "Without spin–orbit coupling, a wide gap in r²SCAN of an oxide of Bi is typically within about 10% of the measured edge of absorption."]}, "run_times": {"this_property": ["r²SCAN+SOC single point with band energies (9 atoms, 80 k-points, with a search for the band edges over many further k-points): 23 s on 16 vCPUs (Intel Xeon)."]}}